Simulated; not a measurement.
{"formula": "Au2InGa2", "space_group": "P6_3/mmc", "property": "surface energy and work function", "of": {"face": "(1 0 -1 1)", "termination": "Ga, with InGa at 0.55 Å beneath it as cut"}, "method": {"name": "r²SCAN on a slab", "program": "dft", "known_error": "In our r²SCAN tests, work functions were 0.2 eV too low on average and up to 0.7 (37 faces of 16 crystals), and five elements' mean surface energies within 21% of measurement; compounds' are untested."}, "notes": ["The surface stress is rough: in our test on one face of a metal, it went from 0.8 to 1.9 N/m with the mesh and the thickness.", "The cut breaks 10.5 Au–Ga (2.63 Å), 10.5 In–Ga (3.45 Å), 7.0 Au–In (2.84 Å) and 5.2 Ga–Ga (2.94 Å) bonds per nm², for the two new faces together.", "The slab is bare and stoichiometric. A learned potential (PET-OMat) chose its cut and starting positions, from which r²SCAN relaxed it. A reconstruction may have been missed, and no other thickness was tried.", "The values leave out spin–orbit coupling."], "values": {"surface_energy_J_per_m2": 0.89, "work_function_eV": 4.17, "tensile_surface_stress_averaged_over_directions_N_per_m": 0.0, "outer_atoms_move_out_from_slab_middle_A": {"Ga": -0.25}}, "structure": {"cell": {"a": 4.224, "c": 13.046}, "sites": [["Au", "4f", "1/3", "2/3", 0.138], ["In", "2b", 0, 0, 0.25], ["Ga", "4f", "1/3", "2/3", 0.5626]], "relaxed_in": "r²SCAN", "starting_structure": "a calculated one from the Materials Project", "slab": {"atoms": 60, "thickness_A": 10.6, "surface_cell": {"a": 8.45, "b": 13.71, "gamma": 81.1}}}, "ground_state": {"method": "r²SCAN", "program": "dft", "energy_above_hull_meV_per_atom": 0, "magnetic_order": "none"}, "notes_on_the_results": {"notes": ["Relaxing forms new Ga–Ga bonds of 2.64 Å in place of severed ones, and doubles the face's cell.", "Another cut of this face gives 0.86 J/m², as the mean of its two sides.", "Another cut of this face gives 0.91 J/m², as the mean of its two sides."]}, "run_times": {"this_property": ["The learned potential PET-OMat, first guess at the structure, which DFT may not use (10 atoms): 15 s on 4 vCPUs (AMD EPYC).", "The learned potential PET-OMat, screening and relaxations of candidate slabs, 3 runs (at most 112 atoms): from 26 s (1 face) to 4.3 min (15 faces) on 16 vCPUs (Intel Xeon), summing to 6.5 min.", "r²SCAN relaxation in a fixed cell, 5 runs (cell with vacuum): from 8 s (10 atoms, 81 k-points, 5 steps) to 2.4 min (30 atoms, 27 k-points, 5 steps) on 16 vCPUs (AMD EPYC), summing to 6.9 min.", "r²SCAN single point, 4 runs (10 atoms): from 23 s (169 k-points, cell with vacuum) to 3.2 min (1,170 k-points) on 4 vCPUs (AMD EPYC), summing to 7.2 min.", "r²SCAN single point, 5 runs: from 49 s (30 atoms, 65 k-points, cell with vacuum) to 2.3 min (60 atoms, 28 k-points, cell with vacuum) on 16 vCPUs (AMD EPYC), summing to 7.3 min.", "Together these used 6.0 vCPU-hours.", "These runs were for 5 cuts of its faces together."]}}